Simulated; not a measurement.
{"material": "amorphous SiO₂/largely crystalline HfO₂ with an oxide layer of 50% Nd and 50% Sc", "family": "dipole layers between amorphous silica and largely crystalline hafnia", "design": {"dopant": "Sc", "codopant": "Nd", "share": 50}, "added_cations_1e14_per_cm2": {"Nd": 3.63, "Sc": 3.63}, "method": "Learned potentials made this structure. NEP89 quenched the two films, and PET-MAD relaxed them, and then, with every mass set to 25 u, melted the middle of the stack at 5000 K, held it at 3200 K for 4.5 ps, cooled it to 1400 K in 9 ps and then to 100 K, and relaxed it. r²SCAN in our DFT code at 500 eV (PAW, Γ point, dipole correction) then relaxed it for up to 12 steps, towards 0.12 eV/Å. Atoms tagged 0 stayed where the potentials put them, and those tagged 2 moved as one body. The undoped stacks' and crystalline oxides' values were calculated beforehand in our DFT code, with the same PAW files. A threshold shift is the vacuum step of a blank, which is the same stack with a layer of HfO₂, less this stack's. The learned potential is poor for open 4f shells, so it melted La in place of Nd, and only the DFT relaxation tells the two apart. There Nd is trivalent, with its 4f electrons held in the core, so their levels are left out of the gap.", "check_against_measurements": "This method missed its check: for six elements, differences between mean shifts were 0.32 V off, where 0.25 was allowed and predicting no change gives 0.44. That supports a large change's direction, and not its size. The other quantities are unchecked. No measured shift was compared for Nd. Measured with Sc alone, in other stacks: −0.05 V for a whole film of its oxide, with fixed charge taken out (Adachi et al., ECS Transactions 11(4), 157, 2007).", "limits": "There is no silicon channel, gate metal or fixed charge, and the layer was put at the interface by hand. The potentials have no explicit long-range electrostatics. PET-MAD's energies favour large dipoles more than r²SCAN's do, so it probably exaggerates differences between layers. The slab's free faces can set its gap. The melt's height is fixed by an assumed volume for each oxide, which the added thickness mostly repeats.", "note": "This is one small glass. Its step scatters from glass to glass by 0.6 to 1.2 V, depending on the layer, so only the mean of many is a prediction. A state's shares are as our DFT code divides it among the atoms, and another division would give other shares.", "caution": "Some of these results are doubtful; see the notes after them.", "zero_of_the_shifts": "The blank only adds HfO₂ to HfO₂, which should shift nothing, yet its vacuum step lies 0.26 ± 0.05 V from that of the stack with no layer, for an unknown cause. So the zero of these shifts is unsure by about that much, and those from the blank were mostly more negative than the measured ones.", "threshold_shift_of_all_cells_V": {"mean": -0.433, "standard_error": 0.063, "cells": 128, "mean_from_the_stack_with_no_layer": -0.168}, "r2SCAN": {"vacuum_step_hafnia_less_silica_eV": 0.044, "slab_gap_eV": 3.074, "highest_filled_state_shares": {"Si": 0.0, "O": 0.94, "Hf": 0.04, "Sc": 0.01, "Nd": 0.01}, "lowest_empty_state_shares": {"Si": 0.38, "O": 0.61, "Hf": 0.0, "Sc": 0.01, "Nd": 0.0}, "threshold_shift_V": -1.437, "largest_force_left_eV_per_angstrom": 0.063, "dopants": {"Nd": {"effective_coordination_number": 4.74, "oxygen_bond_angstrom": 2.345, "share_of_its_oxygens_on_Si": 0.12, "share_of_its_oxygens_on_Hf": 0.88}, "Sc": {"effective_coordination_number": 4.91, "oxygen_bond_angstrom": 2.083, "share_of_its_oxygens_on_Si": 0.22, "share_of_its_oxygens_on_Hf": 0.83}}, "Si_O_Si_bridges": 45, "oxygens_on_one_Si": 6, "O_O_bonds": 0}, "structure_from_the_learned_potentials": {"cell_angstrom": [10.5, 10.5, 29.0], "elements": "Si O O O O O O O O O Si Si O Si O O O O O Si O O Si Si Si O O Si O O O O O Si Si Si Si O O O Si O Si O O Si O Si O O O O O O O Si Si O O Si O Si Si O O Si O O O O O Si Hf Hf O Hf Hf O O O Hf O Hf O O O O O O O O O O O Hf Hf O O O O O O O O O O O Hf O O O Hf O Hf Hf O Hf O O Hf O Hf Hf O O Hf O O Hf O O Hf Hf O Hf O O O Hf O Hf O O Hf O Sc O Sc O O O Nd O O Sc Sc Nd O O Nd O O Nd O", "tags": "01001000000011111010000110011010001111010101011010101011001001100001111011121212221222222221112211222112122112121211121212221112211121211112122111111111111111111111", "positions_angstrom": [[1.001, 0.464, 6.219], [7.651, 6.83, 11.462], [0.733, 9.462, 5.593], [10.414, 1.648, 5.878], [3.356, 8.24, 11.954], [9.079, 9.995, 8.557], [3.467, 5.588, 7.432], [7.79, 6.24, 5.231], [2.524, 7.428, 5.606], [0.857, 7.606, 7.544], [3.625, 1.691, 6.683], [9.263, 5.832, 5.814], [0.726, 1.537, 15.969], [4.47, 9.333, 11.616], [5.949, 2.278, 12.365], [10.032, 5.073, 12.097], [6.256, 4.589, 11.263], [1.061, 4.887, 7.781], [1.598, 9.754, 13.074], [0.24, 6.236, 8.174], [2.949, 3.075, 7.17], [9.174, 3.035, 7.911], [0.988, 7.881, 5.942], [6.936, 5.804, 10.417], [2.2, 3.74, 11.128], [4.939, 6.402, 5.283], [7.831, 2.153, 5.853], [10.016, 3.369, 12.547], [0.229, 6.364, 9.794], [4.55, 7.909, 7.363], [4.776, 1.711, 10.132], [6.599, 3.22, 7.911], [0.977, 0.293, 7.825], [2.572, 4.368, 8.044], [7.062, 3.202, 11.621], [0.051, 10.306, 9.022], [0.589, 6.054, 11.396], [7.65, 9.212, 10.43], [10.41, 6.859, 5.222], [2.247, 7.53, 14.374], [3.802, 6.824, 6.398], [7.678, 2.512, 10.234], [9.294, 2.764, 6.287], [7.949, 4.946, 9.442], [5.089, 1.95, 6.015], [7.374, 8.396, 11.805], [2.676, 3.839, 9.564], [7.906, 3.385, 8.888], [0.764, 3.026, 11.428], [3.947, 0.714, 7.916], [4.242, 0.318, 12.328], [9.305, 6.053, 7.438], [0.428, 10.211, 10.496], [6.349, 5.993, 7.393], [2.051, 5.307, 11.536], [4.522, 1.826, 11.727], [7.565, 9.588, 8.887], [6.233, 4.165, 5.456], [0.771, 7.501, 12.124], [6.339, 5.727, 5.786], [6.504, 0.295, 8.661], [4.95, 0.455, 9.145], [2.047, 8.223, 12.947], [2.498, 0.951, 5.771], [7.126, 8.416, 7.868], [6.422, 2.822, 6.324], [9.533, 4.225, 5.562], [5.848, 8.739, 12.228], [5.881, 6.823, 9.644], [3.332, 2.896, 11.951], [4.577, 9.613, 10.001], [5.906, 7.376, 8.098], [1.853, 3.468, 19.54], [8.808, 8.713, 19.195], [6.293, 8.595, 15.588], [8.86, 7.026, 23.35], [5.462, 10.478, 19.402], [1.857, 8.28, 21.765], [3.661, 9.714, 20.117], [1.86, 0.306, 21.96], [3.609, 9.692, 22.249], [5.359, 8.28, 21.767], [5.415, 3.126, 19.608], [0.113, 5.876, 23.773], [3.609, 3.07, 23.72], [8.86, 5.554, 21.964], [0.11, 8.316, 23.722], [5.358, 3.03, 21.764], [7.106, 3.068, 23.72], [7.109, 8.319, 23.725], [3.611, 0.629, 23.774], [1.771, 7.954, 18.138], [0.182, 4.662, 20.177], [7.766, 0.594, 15.596], [3.61, 4.441, 22.249], [0.11, 9.691, 22.252], [6.841, 1.643, 19.758], [10.29, 3.564, 14.18], [0.11, 3.068, 23.718], [7.109, 0.629, 23.778], [1.86, 3.031, 21.764], [7.471, 6.954, 19.159], [0.569, 1.855, 19.875], [3.61, 5.879, 23.776], [3.506, 9.57, 16.912], [8.859, 8.281, 21.767], [5.362, 0.305, 21.96], [8.208, 9.051, 15.131], [8.638, 8.524, 17.171], [5.358, 5.555, 21.961], [10.034, 7.024, 19.412], [7.109, 9.691, 22.254], [2.25, 2.443, 17.959], [1.861, 7.026, 23.347], [7.574, 1.852, 17.457], [7.188, 9.556, 20.195], [9.632, 1.544, 14.947], [8.859, 0.304, 21.965], [4.185, 1.584, 19.45], [5.36, 1.776, 23.348], [8.78, 0.45, 18.343], [8.859, 1.777, 23.349], [5.359, 7.026, 23.35], [7.108, 5.88, 23.774], [8.786, 3.108, 18.806], [3.841, 7.765, 17.791], [5.921, 0.557, 17.51], [0.11, 0.629, 23.774], [1.861, 1.778, 23.347], [8.556, 2.992, 16.033], [8.573, 5.486, 17.359], [1.526, 6.605, 19.628], [7.108, 4.442, 22.249], [10.334, 9.804, 20.089], [0.111, 4.442, 22.248], [3.685, 4.175, 20.173], [6.925, 4.632, 20.168], [3.672, 6.883, 19.646], [8.758, 5.201, 19.284], [1.862, 5.556, 21.957], [9.159, 1.496, 19.988], [3.606, 8.32, 23.719], [8.859, 3.03, 21.765], [8.984, 4.965, 15.423], [0.383, 5.463, 15.919], [5.359, 4.451, 16.164], [5.493, 8.486, 18.586], [7.047, 6.938, 16.859], [8.349, 9.006, 12.927], [6.068, 3.339, 17.689], [8.324, 3.413, 12.561], [1.965, 0.212, 18.78], [4.953, 6.273, 17.027], [1.86, 5.163, 18.361], [5.648, 7.052, 20.084], [10.282, 10.096, 12.578], [5.011, 10.499, 15.585], [8.882, 7.093, 15.073], [4.036, 3.299, 15.394], [0.594, 7.654, 15.947], [6.943, 5.353, 15.4], [9.977, 9.937, 14.686], [1.858, 3.533, 15.951], [9.905, 1.532, 12.878]]}, "structure_after_r2SCAN": {"cell_angstrom": [10.5, 10.5, 29.0], "elements": "Si O O O O O O O O O Si Si O Si O O O O O Si O O Si Si Si O O Si O O O O O Si Si Si Si O O O Si O Si O O Si O Si O O O O O O O Si Si O O Si O Si Si O O Si O O O O O Si Hf Hf O Hf Hf O O O Hf O Hf O O O O O O O O O O O Hf Hf O O O O O O O O O O O Hf O O O Hf O Hf Hf O Hf O O Hf O Hf Hf O O Hf O O Hf O O Hf Hf O Hf O O O Hf O Hf O O Hf O Sc O Sc O O O Nd O O Sc Sc Nd O O Nd O O Nd O", "tags": "01001000000011111010000110011010001111010101011010101011001001100001111011121212221222222221112211222112122112121211121212221112211121211112122111111111111111111111", "positions_angstrom": [[1.001, 0.464, 6.219], [7.685, 6.847, 11.461], [0.733, 9.462, 5.593], [10.414, 1.648, 5.878], [3.463, 8.255, 12.038], [9.079, 9.995, 8.557], [3.467, 5.588, 7.432], [7.79, 6.24, 5.231], [2.524, 7.428, 5.606], [0.857, 7.606, 7.544], [3.625, 1.691, 6.683], [9.263, 5.832, 5.814], [0.915, 1.724, 15.85], [4.539, 9.363, 11.659], [5.998, 2.323, 12.371], [10.089, 5.165, 12.055], [6.266, 4.615, 11.256], [1.061, 4.887, 7.781], [1.719, 9.898, 12.884], [0.24, 6.236, 8.174], [2.949, 3.075, 7.17], [9.174, 3.035, 7.911], [0.988, 7.881, 5.942], [6.957, 5.826, 10.42], [2.268, 3.806, 11.098], [4.939, 6.402, 5.283], [7.831, 2.153, 5.853], [10.096, 3.441, 12.441], [0.271, 6.412, 9.782], [4.55, 7.909, 7.363], [4.803, 1.729, 10.136], [6.599, 3.22, 7.911], [0.977, 0.293, 7.825], [2.572, 4.368, 8.044], [7.108, 3.255, 11.632], [0.04, 10.339, 9.012], [0.674, 6.134, 11.383], [7.671, 9.201, 10.407], [10.41, 6.859, 5.222], [2.226, 7.772, 14.434], [3.802, 6.824, 6.398], [7.699, 2.531, 10.245], [9.294, 2.764, 6.287], [7.95, 4.955, 9.428], [5.089, 1.95, 6.015], [7.447, 8.422, 11.804], [2.784, 3.895, 9.553], [7.906, 3.385, 8.888], [0.802, 3.136, 11.273], [3.947, 0.714, 7.916], [4.345, 0.361, 12.364], [9.305, 6.053, 7.438], [0.447, 10.299, 10.47], [6.349, 5.993, 7.393], [2.129, 5.369, 11.517], [4.568, 1.865, 11.736], [7.565, 9.588, 8.887], [6.233, 4.165, 5.456], [0.871, 7.577, 12.097], [6.339, 5.727, 5.786], [6.504, 0.295, 8.661], [4.952, 0.464, 9.157], [2.098, 8.347, 12.958], [2.498, 0.951, 5.771], [7.126, 8.416, 7.868], [6.422, 2.822, 6.324], [9.533, 4.225, 5.562], [5.936, 8.79, 12.24], [5.893, 6.829, 9.641], [3.362, 2.921, 11.932], [4.592, 9.634, 10.034], [5.906, 7.376, 8.098], [2.163, 3.715, 19.278], [9.094, 8.966, 18.993], [6.494, 8.776, 15.422], [9.169, 7.277, 23.084], [5.731, 10.717, 19.193], [2.166, 8.532, 21.5], [3.931, 9.931, 19.862], [2.169, 0.557, 21.694], [3.918, 9.944, 21.983], [5.668, 8.532, 21.502], [5.664, 3.373, 19.35], [0.421, 6.128, 23.507], [3.918, 3.321, 23.455], [9.168, 5.805, 21.698], [0.418, 8.567, 23.456], [5.667, 3.281, 21.498], [7.414, 3.32, 23.454], [7.418, 8.57, 23.459], [3.92, 0.88, 23.508], [2.049, 8.263, 17.959], [0.483, 4.933, 19.918], [7.902, 0.792, 15.375], [3.919, 4.692, 21.983], [0.418, 9.942, 21.986], [7.112, 1.928, 19.479], [10.494, 3.656, 14.031], [0.419, 3.319, 23.452], [7.417, 0.88, 23.513], [2.169, 3.282, 21.498], [7.772, 7.221, 18.975], [0.869, 2.115, 19.613], [3.919, 6.13, 23.51], [3.802, 9.922, 16.79], [9.168, 8.532, 21.502], [5.67, 0.556, 21.694], [8.415, 9.247, 15.003], [8.927, 8.758, 16.976], [5.667, 5.806, 21.695], [10.335, 7.26, 19.038], [7.418, 9.942, 21.988], [2.572, 2.694, 17.714], [2.17, 7.277, 23.082], [7.77, 2.109, 17.269], [7.517, 9.88, 19.944], [9.828, 1.711, 14.839], [9.167, 0.556, 21.699], [4.429, 1.829, 19.268], [5.669, 2.027, 23.082], [9.054, 0.724, 18.075], [9.168, 2.028, 23.083], [5.668, 7.277, 23.084], [7.417, 6.131, 23.508], [9.061, 3.375, 18.577], [4.117, 8.085, 17.604], [6.161, 0.808, 17.32], [0.419, 0.88, 23.509], [2.17, 2.029, 23.081], [8.735, 3.198, 15.833], [8.746, 5.702, 17.125], [1.824, 6.844, 19.415], [7.417, 4.693, 21.983], [10.654, 10.056, 19.819], [0.419, 4.693, 21.982], [3.982, 4.467, 19.91], [7.178, 4.904, 19.898], [3.932, 7.139, 19.42], [9.037, 5.444, 19.038], [2.171, 5.807, 21.692], [9.464, 1.746, 19.722], [3.914, 8.571, 23.453], [9.168, 3.281, 21.5], [9.121, 5.135, 15.168], [0.504, 5.564, 15.732], [5.48, 4.735, 15.931], [5.794, 8.721, 18.408], [7.264, 7.122, 16.665], [8.474, 9.094, 12.832], [6.236, 3.579, 17.417], [8.387, 3.532, 12.529], [2.284, 0.466, 18.567], [5.232, 6.537, 16.901], [2.139, 5.426, 18.097], [5.916, 7.189, 19.844], [10.376, 10.216, 12.509], [5.336, 10.699, 15.379], [9.031, 7.276, 14.936], [4.094, 3.741, 15.089], [0.634, 7.717, 16.067], [7.1, 5.556, 15.166], [10.168, 10.121, 14.563], [1.978, 3.748, 15.786], [9.973, 1.661, 12.736]]}, "notes_on_the_results": {"known_limit": "Where our DFT code holds a lanthanide's 4f shell in the core, it uses pslibrary's PAW files with an added f projector. That projector was set by agreement with VASP, so a repeat in VASP isn't wholly independent. "}, "run_times": ["melt and quench of 2 cells with the learned potential PET-MAD, 64 runs (164 atoms): 2,202 to 6,378 s each on 4 vCPUs (AMD EPYC, Intel Xeon).", "r²SCAN relaxation in our DFT code, 128 runs (164 atoms): 132 to 704 s each on 16 vCPUs (AMD EPYC, Intel Xeon).", "HSE06 single point in our DFT code, 4 runs (164 atoms): 435 to 778 s each on 16 vCPUs (AMD EPYC)."]}